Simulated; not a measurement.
{"formula": "YTaO4", "space_group": "P2/c", "property": "relaxed structure and ground state", "method": {"name": "PBE", "program": "dft", "in_general": "The crystal is relaxed with density functional theory in a plane-wave PAW code, using PBE, a GGA functional, with spin. DFT starts from a learned potential's guess (PET-MAD or PET-OMat) where that lies near the starting structure, and from the starting structure too where the guess goes far. A few collinear magnetic orders are tried wherever a moment survives, and the relaxation keeps the starting symmetry unless such an order lowers it. All this is at 0 K, for perfectly ordered crystals, without zero-point energy, spin–orbit coupling, a Hubbard U or long-range dispersion forces."}, "values": {"volume_Å3_per_atom": 12.58, "density_g_per_cm3": 7.35, "formation_energy_eV_per_atom": -3.261, "band_gap_eV": 4.09, "least_direct_gap_eV": 4.44, "magnetic_order": "none"}, "structure": {"cell": {"a": 5.145, "b": 5.536, "c": 5.333, "beta": 96.45}, "sites": [["Y", "2e", 0, 0.2315, 0.25], ["Ta", "2f", 0.5, 0.6922, 0.25], ["O", "4g", 0.2497, 0.0884, 0.6006], ["O", "4g", 0.2699, 0.433, 0.9982]], "relaxed_in": "PBE", "starting_structure": "a measured one from the Crystallography Open Database", "before_relaxation": {"space_group": "P2/c", "cell": {"a": 5.111, "b": 5.451, "c": 5.298, "beta": 96.45}, "sites": [["Y", "2e", 0, 0.2342, 0.25], ["Ta", "2f", 0.5, 0.6944, 0.25], ["O", "4g", 0.252, 0.084, 0.602], ["O", "4g", 0.268, 0.434, 0.989]]}}, "measured": ["Measured at an unlisted temperature: a = 5.111 Å, b = 5.451 Å, c = 5.298 Å and β = 96.45° (Brixner and Chen, Journal of the Electrochemical Society 130, 2435, 1983; COD 1535553). The relaxed volume is 2.9% larger. In the measured cell, the relaxed fractional coordinates put every atom within 0.05 Å of its measured place."], "notes_on_the_results": {"notes": ["Relaxed YTaO₄: space group P2/c, 12 atoms in the primitive cell, 12.58 Å³ per atom, 7.35 g/cm³", "Neighbours: Y has 8 O at 2.29 to 2.59 Å. Ta has 6 O (2 at 1.88, 2 at 2.00 and 2 at 2.22 Å). O1 has 1 Ta at 1.88 Å and 2 Y at 2.29 and 2.38 Å. O2 has 2 Ta at 2.00 and 2.22 Å and 2 Y at 2.32 and 2.59 Å. The shortest Ta–Ta distance is 3.41 Å, Y–Ta 3.52 Å and Y–Y 3.70 Å.", "Formation energy: −3.261 eV per atom, from hcp Y (space group P6_3/mmc), bcc Ta (space group Im-3m) and O₂ molecules.", "Magnetism: no moments survive from a start with parallel spins.", "Band gap (PBE): 4.09 eV, indirect, from Γ to a point near k = (0.34, 0.5, 0.36). The least direct gap is 4.44 eV, at a point near k = (0.26, 0.3, 0.3). Here k is in the reciprocal axes of the conventional cell."]}, "run_times": {"this_calculation": ["PBE single point, 2 runs (12 atoms): 16 s (280 k-points) and 22 s (72 k-points, spin-polarised) on 4 vCPUs.", "PBE relaxation (12 atoms, 72 k-points, 9 steps): 23 s on 4 vCPUs (AMD EPYC).", "PBE single point with band energies, 3 runs (12 atoms, 60 k-points): from 6 s (bands at 30 k-points) to 16 s (bands at 148 k-points) on 4 vCPUs (AMD EPYC), summing to 31 s.", "Together these used 6.1 vCPU-minutes."]}}